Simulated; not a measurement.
{"formula": "Na3CeSb2Te6", "space_group": "C2/m", "property": "band gap", "method": {"name": "HSE06, without phonons or spin–orbit coupling", "program": "dft", "known_error": "We have no test on such magnets, and in our tests on 44 magnetic insulators of 3d metals HSE06 missed the measured gap by 0.7 eV on average."}, "notes": ["Whether the gap is direct is judged in the zone of the magnetic cell, which is twice as large as the crystal's primitive cell and folds its bands.", "Spin–orbit coupling, which is left out, splits a partly filled f shell, and may change this gap markedly.", "The remaining notes are on the crystal's structure and ground state.", "r²SCAN leaves the 4f electron of trivalent Ce at the Fermi level, which can make an insulator a metal. A partly filled 4f shell has several states in r²SCAN, and a calculation can end in one that is up to 0.1 eV per atom above the lowest.", "r²SCAN+rVV10 can choose the wrong magnetic order, or give one to a crystal that really has none."], "caution": "The crystal's structure or ground state is in some doubt; see the notes after the results.", "values": {"band_gap_eV": 1.88, "gap_type": "indirect", "least_direct_gap_eV": 2.0, "band_gap_with_spin_orbit_eV": null}, "structure": {"cell": {"a": 7.722, "b": 13.386, "c": 7.858, "beta": 109.14}, "sites": [["Na", "2a", 0, 0, 0], ["Na", "4g", 0, 0.3338, 0], ["Ce", "2d", 0, 0.5, 0.5], ["Sb", "4h", 0, 0.1674, 0.5], ["Te", "4i", 0.2353, 0, 0.7379], ["Te", "8j", 0.2509, 0.3274, 0.7364]], "relaxed_in": "r²SCAN+rVV10", "starting_structure": "a calculated one from the Alexandria database"}, "ground_state": {"method": "r²SCAN+rVV10", "program": "dft", "energy_above_hull_meV_per_atom": 8, "band_gap_eV": 1.02, "band_gap_with_spin_orbit_eV": 0.95, "magnetic_order": "antiferromagnetic", "kind_of_order_is_decided_in_this_method": false}, "notes_on_the_results": {"notes": ["HSE06 with spin–orbit coupling isn't set up here for magnets. The change that the coupling makes in r²SCAN+rVV10 would leave a gap of 1.81 eV, but what it does to this partly filled shell there needn't hold in HSE06.", "The remaining notes are on the crystal's structure and ground state.", "The magnetic order is undecided, since the states that were compared may fill their orbitals differently.", "A run with spin–orbit coupling can settle in several states, so it was started both afresh and from the saved density of a run without the coupling. The start from the density gives the values with the coupling, since it ended 50 meV per Ce atom below the fresh start, which had a gap of 0.85 eV. These starts can't rule out a still lower state. Each run that read the density was on the DFT code, and its time includes a repeat of the run that saved it."]}, "run_times": {"this_property": ["HSE06 single point with band energies (24 atoms, 12 k-points, bands at 8 k-points, spin-polarised): 34 min on 32 vCPUs (Intel Xeon)."]}}